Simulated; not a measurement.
{"formula": "LaY7O12", "space_group": "C2/c", "property": "orbital make-up of the electronic states", "method": {"name": "r²SCAN, with Löwdin's projections of the states", "program": "our DFT code", "known_error": "In our tests on 61 crystals, our DFT code and VASP agreed within 0.05 eV on a centre and 1 point on a share nine times in ten, but another choice of orbitals often changes a share by 10 to 60% of itself, and typically moves a centre by 0.1 eV, or by 0.3 for an early metal's d and 0.7 for a metal's p."}, "notes": ["Our DFT code projects the states on free atoms' orbitals, made orthogonal by Löwdin's method, and our own script averages over energy, so counts and shares are approximate.", "A shell's centre is the mean energy of the middle 80% of its filled states, over all its element's atoms, and its marks are the means around their 10% and 90% points. Its count includes its share of the bonds, so a formally empty shell has one too.", "What a shell has below the lowest energy that is counted, as in the 2s bands of N, O and F, is left out, so its count can be short.", "Energies are from the valence-band top, and states are counted down to −12 eV. A shell may have gaps between its marks, so its centre is a mean and needn't be a level. Weight in a distant band can pull a mark far out, and the centre too.", "The shares of the highest filled and the lowest empty state are means over any states that are degenerate with them. Those within 0.3 eV can differ, since a flatter band nearby can outweigh that state.", "The rest of the states lies in shells that aren't named, such as most elements' outer s, or in no orbital, as between the atoms. At the lowest empty state it is so large that the named shells are a poor description. Most metals' empty p shells aren't projected on, so their neighbours' counts and shares take in part of that weight.", "The d shells of La and Y are wide enough to take in part of the neighbours' states, so their weight in the filled states can be too high.", "The f shell of La is empty in the free atom, so its count is mixed in from other states, and its weight in the filled states depends much on the projection.", "The remaining notes are on the crystal's structure and ground state.", "The gap in r²SCAN is typically 20 to 30% too narrow, by our tests."], "values": {"filled_shells": {"La 5d": {"electrons_per_atom": 1.2, "centre_eV": -1.96, "lower_mark_eV": -2.7, "upper_mark_eV": -0.9}, "La 4f": {"electrons_per_atom": 0.3, "centre_eV": -0.86, "lower_mark_eV": -2.1, "upper_mark_eV": -0.2}, "Y 4d": {"electrons_per_atom": 1.2, "centre_eV": -1.89, "lower_mark_eV": -2.7, "upper_mark_eV": -0.8}, "O 2p": {"electrons_per_atom": 4.9, "centre_eV": -1.35, "lower_mark_eV": -2.5, "upper_mark_eV": -0.3}}, "shares_within_0.3_eV_of_the_valence_band_top_percent": {"O 2p": 92, "Y 4d": 2, "La 4f": 1, "the rest": 4}, "shares_within_0.3_eV_of_the_conduction_band_bottom_percent": {"Y 4d": 32, "La 5d": 28, "O 2p": 10, "La 4f": 1, "the rest": 29}, "shares_of_the_highest_filled_state_percent": {"O 2p": 93, "Y 4d": 2, "La 4f": 1, "the rest": 4}, "shares_of_the_lowest_empty_state_percent": {"La 5d": 13, "Y 4d": 10, "O 2p": 7, "the rest": 71}}, "structure": {"cell": {"a": 15.083, "b": 10.706, "c": 10.697, "beta": 134.75}, "sites": [["La", "4a", 0, 0, 0], ["Y", "4b", 0, 0.5, 0], ["Y", "4e", 0, 0.2235, 0.25], ["Y", "4e", 0, 0.7151, 0.25], ["Y", "8f", 0.2194, 0.2513, 0.721], ["Y", "8f", 0.2463, 0.4982, 0.5269], ["O", "8f", 0.0967, 0.3718, 0.4577], ["O", "8f", 0.1067, 0.1333, 0.7555], ["O", "8f", 0.1278, 0.3584, 0.0296], ["O", "8f", 0.1333, 0.1453, 0.2381], ["O", "8f", 0.1407, 0.404, 0.7699], ["O", "8f", 0.1463, 0.107, 0.5146]], "relaxed_in": "r²SCAN", "starting_structure": "an ordered model of a disordered alloy, made by putting other elements into a structure from the Materials Project or the Crystallography Open Database and relaxing it with the learned potential PET-OMat"}, "ground_state": {"method": "r²SCAN", "program": "our DFT code", "energy_above_hull_meV_per_atom": 13, "magnetic_order": "none"}, "run_times": {"this_property": ["Our DFT code, r²SCAN single point with density of states (40 atoms, 4×4×4 k-mesh, 8×8×8 k-mesh for the density of states): 1.9 min on 16 vCPUs (AMD EPYC)."]}}